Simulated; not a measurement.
{"formula": "SrCu2O3", "space_group": "Cmmm", "property": "magnetic ordering temperature, exchange couplings and magnons", "method": {"name": "r²SCAN linear response, with a classical Monte Carlo", "program": "The DFT code and UppASD 6.0.2"}, "notes": ["These values belong to the calculated collinear order, which may well not be the real one, and another order would have others.", "The spins are turned slightly, with all the electrons free to relax, and the energy is mapped on E = −Σ J e·e over pairs of unit vectors, so a positive J favours parallel spins.", "The model leaves out anisotropy, which can hold a collinear order against a small gain.", "The Curie–Weiss temperature is much rougher than an ordering temperature, and can have the wrong sign where couplings compete.", "A coupling's neighbours are the number of such pairs that an atom of its first site has, on average.", "With the same couplings, quantum spins S would have mean-field and Curie–Weiss temperatures (S + 1)/S times as large as these classical ones.", "The remaining notes are on the crystal's structure and ground state.", "The measured crystal that matches it was made under high pressure, and may be only metastable at normal pressure.", "r²SCAN can choose the wrong magnetic order, or give one to a crystal that really has none."], "caution": "Some of these results are doubtful; see the notes after them.", "values": {"neel_temperature_K": null, "mean_field_temperature_K": 486, "curie_weiss_temperature_K": -322, "model_keeps_the_order": false, "magnon_bandwidth_meV": null, "mean_spins_with_what_they_induce_μB": {"Cu": 0.66}, "chief_couplings": [{"pair": "Cu–Cu", "distance_Å": 2.77, "neighbours": 2, "spins": "half opposed", "J_meV": 3.9}, {"pair": "Cu–Cu", "distance_Å": 3.5, "neighbours": 2, "spins": "opposed", "J_meV": -0.49}, {"pair": "Cu–Cu", "distance_Å": 3.81, "neighbours": 1, "spins": "opposed", "J_meV": -12.5}, {"pair": "Cu–Cu", "distance_Å": 3.92, "neighbours": 2, "spins": "opposed", "J_meV": -43.4}, {"pair": "Cu–Cu", "distance_Å": 5.47, "neighbours": 2, "spins": "parallel", "J_meV": 8.2}, {"pair": "Cu–Cu", "distance_Å": 8.72, "neighbours": 2, "spins": "opposed", "J_meV": -4.1}]}, "structure": {"cell": {"a": 3.919, "b": 11.526, "c": 3.505}, "sites": [["Sr", "2a", 0, 0, 0], ["Cu", "4j", 0, 0.3347, 0.5], ["O", "2c", 0.5, 0, 0.5], ["O", "4j", 0, 0.1703, 0.5]], "relaxed_in": "r²SCAN", "starting_structure": "a calculated one from the Materials Project"}, "ground_state": {"method": "r²SCAN", "program": "dft", "energy_above_hull_meV_per_atom": 8, "magnetic_order": "antiferromagnetic"}, "notes_on_the_results": {"notes": ["In this calculation it is an insulator.", "All of one atom's couplings add up to: Cu +125 meV. In such a sum each counts as positive where it favours this order. The model fades them out between 7 and 14 Å, and each sum is of the faded ones, though the chief couplings are given whole. In the model, parallel spins lie 104 meV per spin above this order, with the structure held.", "Cooled in UppASD, the model ends in a spiral or canted state, 0.09 meV per spin below this order. That gain is 0.1% of the cooled state's energy. In that state the Cu–Cu pairs at 2.77 Å that are opposed in this order have a mean cosine of 0.00, and the Cu–Cu pairs at 2.77 Å that are parallel in this order have a mean cosine of 0.00.", "In a classical Monte Carlo (UppASD) the cooled state orders at 102 K, against 486 K in mean field. Since that state isn't the collinear order that was calculated, only the mean-field figure, which is nearly the same for both, is given as a value. In two directions or three the order has next to no stiffness against a slow twist, since its couplings are weak there, or cancel. The Monte Carlo's figure then rests on what little holds the order together, and on the shape of the sample that was simulated, so it isn't given as a value. Whether and where the real crystal orders would also depend on quantum fluctuations and on the anisotropy, which is left out.", "The response is on a k-mesh of 64 points, with a smearing of 0.05 eV.", "On Cu, r²SCAN's magnons are probably too high, as Sr₂CuO₂Cl₂'s are by nearly half.", "The remaining notes are on the crystal's structure and ground state.", "The crystal's relaxation began in space group Pmmn with 12 atoms in the primitive cell, and ended within 0.03 Å of the higher symmetry of space group Cmmm.", "Without a U, the gap in r²SCAN of a compound with moments on an open d shell can be several times too narrow."]}, "run_times": {"this_property": ["r²SCAN single point (24 atoms, 48 k-points, spin-polarised, light settings): 20 s on 16 vCPUs (AMD EPYC).", "r²SCAN single point with exchange couplings (24 atoms, 64 k-points, spin-polarised): 4.8 min on 16 vCPUs (Intel Xeon).", "UppASD, classical Heisenberg Monte Carlo temperature scan with the model's ground state and spin waves (8 spins and 1,128 couplings per cell, supercells of some thousands of spins): 5.7 min on 2 vCPUs (AMD EPYC).", "Together these used 94 vCPU-minutes."]}}